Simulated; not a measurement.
{"formula": "Ti3CS", "space_group": "Cmcm", "property": "plasma frequency and Fermi velocity", "method": {"name": "r²SCAN", "program": "The DFT code and BoltzTraP2 26.3.1", "known_error": "In our tests on 28 metals, its plasma frequencies missed the measured ones by 13% in the median and were mostly too high, most of all in the magnets Fe and FeSn, at 1.7 and 2.6 times the measured."}, "notes": ["BoltzTraP2 interpolated the bands from 306 irreducible k-points. The sums over the Fermi surface are at 300 K, without spin–orbit coupling. The plasma frequency is Drude's, unscreened. All electrons are taken to have one mean free path λ, which isn't calculated. Correlations that make electrons heavier are left out."], "structure": {"cell": {"a": 3.179, "b": 10.311, "c": 7.875}, "sites": [["Ti", "4c", 0, 0.0644, 0.25], ["Ti", "8f", 0, 0.3681, 0.06], ["C", "4a", 0, 0, 0], ["S", "4c", 0, 0.7414, 0.25]], "relaxed_in": "r²SCAN", "starting_structure": "a calculated one from the Alexandria database"}, "values": {"plasma_frequency_eV": 2.9, "rms_fermi_velocity_1e5_m_per_s": 3.02, "resistivity_times_mean_free_path_1e-16_ohm_m2": 19.1, "lowest_plasma_frequency_eV": 2.32, "highest_plasma_frequency_eV": 3.29, "resistivity_times_mean_free_path_along_best_axis_1e-16_ohm_m2": 14.5, "resistivity_times_mean_free_path_along_worst_axis_1e-16_ohm_m2": 29.1}, "ground_state": {"method": "r²SCAN", "program": "dft", "energy_above_hull_meV_per_atom": 0, "magnetic_order": "none"}, "notes_on_the_results": {"notes": ["The plasma frequency is 3.29 eV along a, 3.00 along c and 2.32 along b, with a root mean square of 2.90. On their own k-mesh, these sums have 0.45 states per eV and atom at the Fermi level.", "The resistivity times λ is 14.5 × 10⁻¹⁶ Ω m² along a, 18.7 along c and 29.1 along b, with a harmonic mean of 19.1."]}, "run_times": {"this_property": ["r²SCAN single point with band energies, 3 runs (10 atoms, 384 k-points): from 10 s (bands at 120 k-points) to 14 s (bands at 320 k-points) on 16 vCPUs (AMD EPYC), summing to 36 s.", "BoltzTraP2, band interpolation and Boltzmann transport, 2 runs (10 atoms, 7 bands): 4 s (120 irreducible k-points) and 5 s (306 irreducible k-points) on 4 vCPUs (Intel Xeon).", "Together these used 10 vCPU-minutes."]}}